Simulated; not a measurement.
{"material": "ZrO2 with Gd on 12.5% of the cation sites and compensating vacancies on 3.12% of the O sites, as a (111) film at -2% biaxial strain", "wanted": "its permittivity, stiffness and piezoelectric constants", "series": ["ZrO2 with 2n Gd on cation sites and n anion vacancies, in a cell of 32 formula units, as a (111) film at -2% strain: the number n changes", "Fluorite oxides with 4 Gd on cation sites and 2 anion vacancies, in a cell of 32 formula units, as a (111) film at -2% strain: the host changes", "ZrO2 with 4 X on cation sites and 2 anion vacancies, in a cell of 32 formula units, as a (111) film at -2% strain: the element X changes", "ZrO2 with 4 Gd on cation sites and 2 anion vacancies, in a cell of 32 formula units, as a (111) film: the strain changes"], "method": "Plane-wave PAW DFT in our DFT code, at 0 K, in a neutral periodic cell of 32 formula units, Zr28Gd4O62, with a smooth cutoff centred at 570 eV (510 in HSE06). Structures were searched with the learned potential PET-MAD, and relaxed on the forces of r²SCAN+rVV10. The cations are in one fixed quasi-random arrangement. Vacancies and guest anions are on the lowest sites that a search of each stress-free phase found. The search for the tetragonal phase leans against forms in which Hf and Zr lose their eighth bond, so such a form can lie lower. The film is a bulk cell with no surfaces, whose plane is held at this strain from the same composition's stress-free polar phase (positive is tensile). It can stretch and shear out of that plane. The other phases are clamped to that plane, each in the lowest of the orientations that fit it best. One that wasn't found may last in an orientation that fits less well. The 4f shell of Gd is held in the core. Values in r²SCAN, PBEsol and LDA are each relaxed again in that functional, on its own lattice. Gaps are between the last filled and the first empty level on four k-points that include Γ, after a search for lower electronic states, and HSE06's are on the r²SCAN+rVV10 structures. Optical permittivities and Born charges are by perturbation theory, on k-points that our DFT code refines. The ions' harmonic response, the stiffness and the Berry phases are by finite differences on the k-point (¼, ¼, ¼).", "definitions": "Permittivities are relative and at fixed strain, stiffnesses are at fixed field, and piezoelectric constants are the proper ones. All are those of one domain, with no part from moving walls, hopping defects or a change of phase. Axes 1, 2 and 3 are x, y and z, which lie along or near each cell's a, b and c. In the polar phase a is the long axis, and c points along the polarisation as counted from the fluorite structure. The tetragonal phase has a cell like the fluorite's, and its fourfold axis is that of its largest shift, which is usually a. d33f is along the normal of the film, with the plane across it clamped. A mean is a third of the trace. Stiffnesses are the slopes of the stress in the strained state, and C13 is that of σ3. The effective polar frequency is that at which one vibration with all the Born charges' strength would give the ions' part of the permittivity. The shifts are means along axis 3, for a field or a strain along it, and linearity is tested only there. Coordinations are Hoppe's effective ones.", "known_errors": ["Mean errors of r²SCAN+rVV10 against measurements at room temperature, with marks that were set beforehand: monoclinic and polar fluorites' static permittivity, 17% on 4 values (mark 25%); bulk yttria-stabilised zirconia's static permittivity, 21% on 4 values (mark 20%) and 44% on 1 change with doping, which misses; doped tetragonal and cubic films' static permittivity, 41% on 6 values (mark 25%), which misses; yttria-stabilised zirconia's optical permittivity, 9% on 1 value (mark 10%).", "For HfO2 and its alloys alone, the sizes were off by these amounts: static permittivity −31 to +145% (8 values).", "For ZrO2 and its alloys alone, the sizes were off by these amounts: static permittivity −11 to +27% (6 values); optical permittivity +9% (1 value).", "Laboratories differ by up to about half on these permittivities. Stiffnesses, piezoelectric constants, strained films and uncompensated vacancies weren't checked against measurements.", "Against denser k-meshes, in one or two doped cells, the semilocal permittivities, stiffnesses and e33 moved by 0.2% at most, and the shears' e by under 2%, but the one k-point splits tetragonal HfO2's two equal principal values by up to 6%.", "In 16 polar cells VASP, along our DFT code's patterns of shifts, differed on average by 2.9% in the ions' part of ε33, 3.7% in e33 and 0.6% in C33.", "In 3 doped hafnias, the standard deviation between two or three quasi-random arrangements was 0 to 2% in the monoclinic phase's mean static permittivity, 1 to 5% in the polar one's, 18 to 39% in the tetragonal one's and 7 to 43% in e33.", "In 5 doped zirconias, the standard deviation between two or three quasi-random arrangements was 0 to 1% in the monoclinic phase's mean static permittivity, 1 to 10% in the polar one's, 2 to 7% in the tetragonal one's and 3 to 32% in e33."], "doubts": ["Some of these results are doubtful; see the notes after them."], "phases": {"polar orthorhombic (Pca2₁)": {"not_found": "It relaxed to a structure nearer to the tetragonal phase. It ended 0.23 Å rms from the pure tetragonal phase, with 0 atoms over 0.7 Å from its sites, and 15% of the way to the antipolar phase."}, "tetragonal (P4₂/nmc)": {"orientation": "It has its fourfold axis at about 55° to the film's normal.", "mean_static_permittivity": {"r²SCAN+rVV10": 34.9, "r²SCAN": 35.7, "PBEsol": 39.6, "LDA": 32.8}, "static_permittivity_normal_to_the_film": {"r²SCAN+rVV10": 40.6, "r²SCAN": 42.5, "PBEsol": 50.0, "LDA": 35.1}, "static_permittivity's_principal_values": {"r²SCAN+rVV10": [25.9, 35.7, 43.1], "r²SCAN": [26.6, 34.6, 45.7], "PBEsol": [27.7, 36.9, 54.1], "LDA": [25.7, 35.3, 37.6]}, "mean_optical_permittivity": {"r²SCAN+rVV10": 4.97, "r²SCAN": 4.94, "PBEsol": 5.42, "LDA": 5.43}, "gap_eV": {"r²SCAN+rVV10": 4.4, "r²SCAN": 4.39, "PBEsol": 3.89, "LDA": 3.9, "HSE06": 5.55}, "lattice_constants_A": {"r²SCAN+rVV10": [5.144, 5.125, 5.142], "r²SCAN": [5.154, 5.141, 5.158], "PBEsol": [5.129, 5.112, 5.126], "LDA": [5.087, 5.067, 5.079]}, "share_of_Hf_and_Zr_with_eight_bonds_of_those_that_vacancies_allow": {"r²SCAN+rVV10": 0.67, "r²SCAN": 0.62, "PBEsol": 0.67, "LDA": 0.81}, "what_explains_them_in_r²SCAN+rVV10": {"angles_deg": [87.8, 89.6, 89.2], "volume_per_cation_site_A3": 33.86, "density_g_per_cm3": 6.399, "by_element": {"Gd": {"coordination": 7.8, "bond_A": 2.354, "bader_charge_e": 2.22, "mean_born_charge_e": 4.06, "shift_against_O_pm_per_MV_per_cm": 0.72}, "Zr": {"coordination": 6.8, "bond_A": 2.151, "bader_charge_e": 2.69, "mean_born_charge_e": 5.39, "shift_against_O_pm_per_MV_per_cm": 1.11}, "O": {"coordination": 3.5, "bond_A": 2.17, "bader_charge_e": -1.36, "mean_born_charge_e": -2.7}}, "mean_stress_in_the_plane_GPa": -2.7, "anions'_mean_tetragonal_shift_along_a_b_c_A": [0.09, 0.08, 0.15], "vacancies'_and_guest_anions'_sites": [{"what": "anion vacancy", "bonded_sites": ["Zr", "Zr", "Zr", "Zr"], "nearest_dopant_A": 4.2, "nearest_vacancy_A": 6.2}, {"what": "anion vacancy", "bonded_sites": ["Zr", "Zr", "Zr", "Zr"], "nearest_dopant_A": 4.2, "nearest_vacancy_A": 6.2}], "effective_polar_frequency_per_cm": 243, "ions'_part_of_the_permittivity_33": {"linear": 27.2, "between fields of ±1 MV/cm": 26.8}}}, "monoclinic (P2₁/c)": {"not_found": "It relaxed to a structure nearer to the tetragonal phase. It ended 0.21 Å rms from the pure tetragonal phase, with 0 atoms over 0.7 Å from its sites, and 13% of the way to the antipolar phase."}}, "changes": {"from": "ZrO2 with Gd on 12.5% of the cation sites and compensating vacancies on 3.12% of the O sites, as a (111) film at 0% biaxial strain", "the tetragonal phase's static permittivity normal to the film, with its fourfold axis at about 55° to the film's normal": {"r²SCAN+rVV10": 11.0, "r²SCAN": 12.0, "PBEsol": 18.4, "LDA": 5.2, "methods_agree_on_the_sign": "yes", "note": "In at least one method the other case's tetragonal cell is far from its pure phase."}}, "r²SCAN+rVV10_structure_of_the_tetragonal_phase": {"cell_A": [[10.284, 0.233, 0.154], [-0.09, 10.248, 0.154], [-0.09, 0.233, 10.28]], "fractional_positions": {"Gd": "0.9976 0.0058 0.9933; 0.5033 0.2515 0.2463; 0.4974 0.5014 0.4926; 0.7488 0.4932 0.7490", "Zr": "0.9959 0.0004 0.4917; 0.2499 0.9978 0.2503; 0.2401 0.9941 0.7372; 0.4946 0.9931 0.0100; 0.4974 0.9950 0.5025; 0.7489 0.0009 0.2479; 0.7544 0.9844 0.7389; 0.0112 0.2416 0.2424; 0.9899 0.2413 0.7391; 0.2669 0.2473 0.9958; 0.2477 0.2475 0.4977; 0.4889 0.2609 0.7366; 0.7624 0.2605 0.0095; 0.7401 0.2388 0.5098; 0.0086 0.5020 0.0021; 0.0106 0.5046 0.5102; 0.2540 0.5089 0.2389; 0.2460 0.5015 0.7554; 0.4964 0.5062 0.9954; 0.7421 0.5154 0.2323; 0.0047 0.7516 0.2440; 0.9967 0.7454 0.7447; 0.2525 0.7587 0.9939; 0.2512 0.7490 0.4948; 0.5001 0.7541 0.2521; 0.4889 0.7441 0.7432; 0.7594 0.7552 0.9944; 0.7530 0.7349 0.4921", "O": "0.1330 0.1454 0.1108; 0.1200 0.1051 0.3555; 0.1221 0.1273 0.6027; 0.1341 0.1361 0.8494; 0.3760 0.1094 0.1379; 0.3660 0.1274 0.3957; 0.3760 0.1179 0.6422; 0.4113 0.1454 0.8949; 0.6323 0.1306 0.0944; 0.6264 0.1102 0.3793; 0.6278 0.1255 0.6409; 0.8781 0.1243 0.1409; 0.8769 0.1485 0.3856; 0.8814 0.1115 0.6315; 0.8400 0.1287 0.8722; 0.1143 0.3949 0.1569; 0.0860 0.3484 0.4066; 0.1090 0.3854 0.6600; 0.1570 0.3909 0.9119; 0.3668 0.3753 0.1029; 0.3562 0.3823 0.3613; 0.3530 0.3651 0.6176; 0.3973 0.3984 0.8528; 0.6254 0.3983 0.1147; 0.6710 0.3697 0.3680; 0.6152 0.3680 0.6209; 0.6348 0.3329 0.8734; 0.8718 0.3742 0.1390; 0.8721 0.3633 0.5943; 0.9058 0.3697 0.8783; 0.1357 0.6378 0.1047; 0.1144 0.6093 0.3564; 0.1353 0.6278 0.6071; 0.1092 0.6213 0.8555; 0.3925 0.6162 0.1331; 0.3604 0.6430 0.3721; 0.3782 0.6229 0.6376; 0.3572 0.6362 0.8835; 0.6342 0.6452 0.1096; 0.6213 0.6257 0.3522; 0.6301 0.6385 0.6111; 0.6070 0.6287 0.8654; 0.8891 0.6249 0.1364; 0.8650 0.5997 0.3866; 0.8912 0.6243 0.6316; 0.8665 0.6250 0.8922; 0.1227 0.8823 0.1423; 0.1260 0.8618 0.3879; 0.1062 0.8834 0.6351; 0.1392 0.8725 0.8775; 0.3704 0.8644 0.1106; 0.3849 0.8881 0.3603; 0.3561 0.8713 0.6075; 0.3887 0.8903 0.8587; 0.6107 0.8940 0.1559; 0.6271 0.8653 0.4005; 0.6020 0.8850 0.6525; 0.6459 0.9086 0.9029; 0.8606 0.8700 0.1138; 0.8826 0.8797 0.3555; 0.8548 0.8715 0.6017; 0.8854 0.8699 0.8513"}}, "notes_on_the_results": {"doubts": ["In r²SCAN+rVV10, r²SCAN and PBEsol the tetragonal cell has distorted with the cell's own period, and only 62 to 67% of the Hf and Zr that could have eight bonds keep them. That can halve its permittivity."]}, "run_times": ["one phase's search with PET-MAD, and its r²SCAN+rVV10 relaxations in our DFT code, 6 runs (94 atoms): 1,242 to 6,191 s each on 4 vCPUs (AMD EPYC).", "one phase's r²SCAN+rVV10 relaxations in our DFT code as a clamped film, with starts and steps from PET-MAD, 3 runs (94 atoms): 500 to 1,285 s each on 8 vCPUs (Intel Xeon).", "r²SCAN+rVV10 relaxations and responses to fields and strains, for 1 phase, in our DFT code (94 atoms): 833 s on 16 vCPUs (AMD EPYC).", "the phases relaxed again in r²SCAN, in our DFT code, with steps from PET-MAD (94 atoms): 236 s on 8 vCPUs (Intel Xeon).", "r²SCAN relaxations and responses to fields and strains, for 1 phase, in our DFT code (94 atoms): 412 s on 16 vCPUs (AMD EPYC).", "the phases relaxed again in PBEsol, in our DFT code, with steps from PET-MAD (94 atoms): 228 s on 8 vCPUs (Intel Xeon).", "PBEsol relaxations and responses to fields and strains, for 1 phase, in our DFT code (94 atoms): 246 s on 16 vCPUs (AMD EPYC).", "the phases relaxed again in LDA, in our DFT code, with steps from PET-MAD (94 atoms): 116 s on 8 vCPUs (AMD EPYC).", "LDA relaxations and responses to fields and strains, for 1 phase, in our DFT code (94 atoms): 247 s on 16 vCPUs (AMD EPYC).", "HSE06 single points in our DFT code, with a search for lower electronic states (94 atoms): 13 s on one H100."]}